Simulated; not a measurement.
{"formula": "Sc4RuIn3", "space_group": "P4/mmm", "property": "magnetic moments under pressure", "method": {"name": "r²SCAN, from cells of slightly less and more volume with the shape and atoms relaxed, at 0 K", "program": "dft", "known_error": "In our tests of r²SCAN on three strongly magnetic metals, the net moment's fall with pressure was within 12% of the measured one in two of them, but three times too small in YFe₂, and in 29 crystals whose d ln m/d ln V was 1 or more, another meta-GGA found no magnetic order in half, and typically differed by a factor of two in the rest."}, "notes": ["The remaining notes are on the crystal's structure and ground state.", "r²SCAN can give a metal moments that are too large, or that the real one lacks, and can choose the wrong order."], "values": {"log_moment_slope_with_log_volume": 0.38, "hydrostatic_bulk_modulus_GPa": 83.2}, "structure": {"cell": {"a": 3.297, "c": 15.334}, "sites": [["Sc", "2g", 0, 0, 0.0979], ["Sc", "2g", 0, 0, 0.365], ["Ru", "1c", 0.5, 0.5, 0], ["In", "1d", 0.5, 0.5, 0.5], ["In", "2h", 0.5, 0.5, 0.2329]], "relaxed_in": "r²SCAN", "starting_structure": "a calculated one from the Alexandria database"}, "ground_state": {"method": "r²SCAN", "program": "dft", "energy_above_hull_meV_per_atom": 6, "magnetic_order": "antiferromagnetic"}, "notes_on_the_results": {"notes": ["With 2% less and more volume (steps of 0.02 in ln V), and the shape and atoms relaxed, in the same magnetic order, the pressure changes by +1.73 and −1.59 GPa, which is a bulk modulus of 83.2 GPa. Each 1% of volume changes a by 0.24% and c by 0.53%.", "The integral of the spin density's size, which is 0.14 μB per atom, changes by −0.74% when squeezed and by +0.77% when stretched, so d ln m/d ln V is 0.38."]}, "run_times": {"this_property": ["r²SCAN relaxation in a fixed cell, 5 runs (8 atoms, 512 k-points, spin-polarised): from 25 s (2 steps) to 60 s (4 steps) on 16 vCPUs (AMD EPYC), summing to 3.2 min."]}}